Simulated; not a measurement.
{"step": "CH3I* → CH3* + I*", "face": "C54-TiSi₂(111)", "about": "Part of a network of reactions for the thermal atomic layer deposition of TiSi2 on itself. The slab was cut from the crystal at rev-vdW-DF2's lattice (a = 4.805, b = 8.267, c = 8.541 Å), and is 6.9 Å thick, with its lowest 42% of atoms held and Si outermost. In rev-vdW-DF2 it had the lowest surface energy of 26 endings of 9 low-index faces that aren't polar, each in its smallest cell, at chemical potentials midway between those of the film's equilibria with its two neighbouring solids. In rev-vdW-DF2's tests of this slab with Cl, CO and an adatom, a finer k-mesh than the energies' moved an energy of adsorption by up to 0.01 eV (1.1%), a wider cell (where the site was the same) by 0.006 eV (0.5%), and more held layers by 0.04 eV (3.5%), where the percentages are of those energies' mean size. The film is taken to be this form of the crystal, though it may grow in another, or be amorphous.", "method": "Plane-wave PAW DFT in our DFT code. rev-vdW-DF2 made the structures and vibrations, from starts that learned potentials proposed, and r²SCAN+rVV10, optB88-vdW and RPBE are single points on those structures. optB88-vdW is close kin to rev-vdW-DF2, so their agreement shows little, and RPBE has no dispersion, so it binds large fragments too weakly. A star marks what is adsorbed. Each fragment is alone in its cell on a clean face, where a film that grows is crowded and rough. Energies are electronic, with no zero-point energy unless they say so. The slab is Ti24Si48, with its lowest 30 atoms held, in a cell of 1.36 nm² by 25 Å, with a dipole correction. Its k-mesh is 2×2 shifted for structures and 3×3 for energies, which are extrapolated from a Gaussian smearing of 0.2 eV. Each energy had a search for lower electronic states. rev-vdW-DF2's also tested for a magnet, and the other methods have spin only where it found one. Wavenumbers are with the slab held still, so by the reduced mass the stretch of a bond to one of its atoms is too low, by up to about half where that atom is much the lighter. Reactants and products are each at their lowest found, and apart, from runs that aren't among those timed here. Free molecules and solids were relaxed in rev-vdW-DF2 too, in cells and meshes of their own, and each method has one cutoff for them and the slab. Atoms count as bonded within 1.22 times the sum of their covalent radii plus 0.1 Å, and hollows of different stacking aren't told apart.", "search": "The learned potential PET-MAD began 18 scans and 40 guesses with the bonds half made, and refined the lowest, which it also tried at 24 other places. Another learned potential climbed from 32 copies of the lowest tops. DFT tried 3 of the lowest paths, and a lower one may exist. Moves between sites and conformers are taken to be faster than the step. One calculator jumped between all these structures, which is the likely cause of any warning on its trajectory's energy.", "known_errors": ["Against 15 barriers of small molecules on Ru, Rh, Ir and NiAl, derived from measurements (three are those of functionals that match molecular beams, one of them RPBE), the mean absolute error was 0.41 eV (46% of the mean size) in rev-vdW-DF2, 0.50 (55%) in r²SCAN+rVV10, 0.35 (39%) in optB88-vdW and 0.16 (18%) in RPBE. On average rev-vdW-DF2 put the 7 from the gas 0.56 eV (77%) too low, the 5 splittings on the surface 0.29 eV (31%) too low and the 3 recombinations 0.28 eV (22%) too high. In rev-vdW-DF2, 29 differences between them of over 0.2 eV (0.87 on average) were 58% off, and 86% had the right sign. So rev-vdW-DF2 missed our pass mark (0.2 eV and 25%, with differences under 50% off and 85% right in sign). RPBE met it. Trends between faces are barely tested. No measured case had a halogen, a precursor or a large ligand, or was on Mo or a silicide.", "A random 162 steps were searched again on PET-MAD alone, about three times as hard and from another seed. In rev-vdW-DF2 its top was over 0.1 eV lower (about 14% of a typical barrier) in 24, and that much higher in 11. Only 10 of the lower ones were converged saddles that lead to the products, and those were at most 0.5 eV lower.", "As a test of the program alone, VASP made r²SCAN+rVV10 single points on the same structures for 1099 steps of smaller fragments without spin. Its barriers differed from our DFT code's by a mean 0.004 eV (0.6% of their mean size), and by at most 0.03."], "outcome": "The top is a saddle that was converged on DFT's forces, with a negative curvature along its mode. DFT relaxations from its two sides gave the structures before and after it. Those could stop at 0.05 eV/Å, so either may be a shelf and no true minimum.", "top_above_the_reactants_eV": {"rev-vdW-DF2": 0.74, "r²SCAN+rVV10": 0.88, "optB88-vdW": 0.76, "RPBE": 0.74, "range": "0.14 eV, 18% of their mean size (0.14 eV without RPBE)"}, "top_above_the_free_molecule_eV": {"rev-vdW-DF2": 0.17, "r²SCAN+rVV10": 0.29, "optB88-vdW": 0.18, "RPBE": 0.82, "range": "0.65 eV, 178% of their mean size (0.12 eV without RPBE)", "signs": "agree"}, "reaction_energy_eV": {"rev-vdW-DF2": -1.14, "r²SCAN+rVV10": -1.24, "optB88-vdW": -1.12, "RPBE": -1.1, "range": "0.14 eV, 12% of their mean size (0.12 eV without RPBE)", "signs": "agree"}, "rates": {"about": "By transition-state theory, at kT/h over the highest in free energy of the top and the two sides, with no tunnelling, diffusion or count of equivalent paths. Where two fragments meet, a constant is per site, and is to be multiplied by both coverages. The adsorbate's atoms vibrate harmonically on a rigid slab, with imaginary modes and those under 50 cm⁻¹ raised to that, which understates the entropy of what is loosely bound.", "°C": [200, 300, 400], "forward": {"rev-vdW-DF2_zero_point_change_to_the_top_eV": -0.06, "rev-vdW-DF2_prefactor_over_the_top_at_300_°C_per_s": "3.0e+12", "log10_rate_constant_per_s": {"rev-vdW-DF2": [5.2, 6.5, 7.4], "r²SCAN+rVV10": [3.7, 5.3, 6.4], "optB88-vdW": [5.0, 6.4, 7.3], "RPBE": [5.3, 6.6, 7.5], "range": [1.6, 1.3, 1.1], "range_without_RPBE": [1.5, 1.2, 1.0]}}, "backward": {"rev-vdW-DF2_zero_point_change_to_the_top_eV": -0.04, "rev-vdW-DF2_prefactor_over_the_top_at_300_°C_per_s": "1.6e+13", "log10_rate_constant_per_s": {"rev-vdW-DF2": [-6.5, -3.0, -0.6], "r²SCAN+rVV10": [-9.1, -5.2, -2.4], "optB88-vdW": [-6.4, -2.9, -0.5], "RPBE": [-6.0, -2.6, -0.2], "range": [3.1, 2.6, 2.2], "range_without_RPBE": [2.7, 2.3, 1.9]}}, "from_the_gas": {"about": "Of an ideal gas that is trapped at every collision, and then either leaves or takes this step, on 15 sites a nm².", "collisions_per_site_and_s_at_10_Pa": [6800.0, 6200.0, 5700.0], "log10_chance_per_collision": {"rev-vdW-DF2": [-4.6, -4.1, -3.8], "r²SCAN+rVV10": [-5.8, -5.2, -4.7], "optB88-vdW": [-4.6, -4.1, -3.8], "RPBE": [-11.4, -9.8, -8.6], "range": [6.8, 5.7, 4.8], "range_without_RPBE": [1.2, 1.1, 0.9]}}}, "in_rev-vdW-DF2": {"apart": {"CH3I*": "I to 1 Ti", "CH3*": "C to 1 Si", "I*": "I to 1 Si and 1 Ti"}, "along_the_path": {"before": {"eV_against_the_top_on_the_structures_mesh": -0.73, "parting_C1–I5_Å": 2.19, "bonded": "I to 1 Ti"}, "top": {"eV_against_the_top_on_the_structures_mesh": 0.0, "parting_C1–I5_Å": 2.72, "bonded": "I to 1 Si and 1 Ti"}, "after": {"eV_against_the_top_on_the_structures_mesh": -1.93, "parting_C1–I5_Å": 4.3, "bonded": "C to 1 Si; I to 1 Si and 1 Ti"}}, "at_the_top": {"bonds_to_the_slab_Å": {"I5–Ti(s)": [2.81], "I5–Si(s)": [2.85]}, "own_bonds_Å": {"C1–H2": 1.09, "C1–H3": 1.09, "C1–H4": 1.09}, "bader_charge_e": -0.33, "bader_charges_e": {"C1": -0.23, "H2": 0.03, "H3": 0.03, "H4": 0.03, "I5": -0.19}, "work_function_eV": {"clean": 4.68, "with_it": 4.56}, "d_band_centre_of_the_bonded_atoms_when_clean_eV": 1.13, "largest_move_of_a_slab_atom_Å": 0.23, "wavenumbers_cm-1": "298i 30 57 69 107 159 208 550 570 974 1363 1395 2973 3096 3114", "structure_Å": "C1 0.00 0.00 2.72; H2 1.04 -0.15 2.42; H3 -0.34 1.04 2.72; H4 -0.23 -0.50 3.67; I5 -1.70 -1.95 1.86; Ti(s) -1.57 -1.73 -0.94; Si(s) -3.15 -3.59 0.05"}}, "notes": ["No barrier was sought between the gas and its adsorbed state."], "run_times": ["a search for a fragment's poses with the learned potential PET-MAD (77 atoms): 153 s on 16 vCPUs (AMD EPYC).", "a search for a step's saddles with the learned potential PET-MAD (77 atoms): 989 s on 16 vCPUs (AMD EPYC).", "rev-vdW-DF2 search for a saddle and its ends in our DFT code, with the learned potential PET-MAD choosing the steps, 2 runs (77 atoms): 669 to 677 s each on 16 vCPUs (AMD EPYC).", "rev-vdW-DF2 relaxation of a slab in our DFT code (72 atoms): 25 s on 16 vCPUs (AMD EPYC).", "rev-vdW-DF2 single point on a slab in our DFT code, with a search for lower electronic states, 3 runs (72 to 77 atoms): 14 to 303 s each on 16 vCPUs (AMD EPYC).", "r²SCAN+rVV10 single point on a slab in our DFT code, with a search for lower electronic states, 2 runs (72 to 77 atoms): 85 to 133 s each on 16 vCPUs (AMD EPYC).", "optB88-vdW single point on a slab in our DFT code, with a search for lower electronic states, 2 runs (72 to 77 atoms): 27 to 62 s each on 16 vCPUs (AMD EPYC).", "RPBE single point on a slab in our DFT code, with a search for lower electronic states, 2 runs (72 to 77 atoms): 19 to 35 s each on 16 vCPUs (AMD EPYC).", "searches for saddles and their ends with a learned potential, and not DFT (77 atoms): 37 s on one shared H100.", "rev-vdW-DF2 force constants of an adsorbate by finite differences in our DFT code (77 atoms): 494 s on 16 vCPUs (AMD EPYC)."]}